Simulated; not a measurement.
{"formula": "CuSiO3", "space_group": "Pmma", "property": "lattice thermal conductivity", "of": {"temperature_K": 300}, "method": {"name": "harmonic phonons by finite displacements in r²SCAN+rVV10", "program": "Our DFT code for the forces and phonopy 4.13 for the interpolation, with our own scripts for the force constants and sums", "known_error": "In our tests of r²SCAN, 11 of 136 crystals with a measured structure had an imaginary mode, and in 7 crystals whose lowest mode was at 20i to 73i cm⁻¹, VASP's lay within 9 cm⁻¹ of it."}, "notes": ["The modes are counted in a larger cell than the crystal's primitive one, and each wave holds several of the crystal's own. So Γ, the zone's boundary and a wave that doubles the cell are here the larger cell's, and no frequency counts as the crystal's value at one of those.", "Wavevectors q are in the reciprocal axes of the conventional cell.", "The remaining notes are on the crystal's structure and ground state.", "A non-collinear magnetic order, of which none was calculated, may be lower.", "Without a U, the gap in r²SCAN+rVV10 of a compound with moments on an open d shell can be several times too narrow.", "r²SCAN+rVV10 can choose the wrong magnetic order, or give one to a crystal that really has none."], "structure": {"cell": {"a": 8.578, "b": 2.833, "c": 4.613}, "sites": [["Cu", "2a", 0, 0, 0], ["Si", "2f", 0.25, 0.5, 0.4125], ["O", "2e", 0.25, 0, 0.6014], ["O", "4j", 0.0937, 0.5, 0.2165]], "relaxed_in": "r²SCAN+rVV10", "starting_structure": "a calculated one from the Materials Project"}, "values": {"conductivity_W_per_m_K": null}, "ground_state": {"method": "r²SCAN+rVV10", "program": "our DFT code", "energy_above_hull_meV_per_atom": 56, "magnetic_order": "antiferromagnetic"}, "notes_on_the_results": {"notes": ["No conductivity was calculated, since the Boltzmann equation needs every phonon to be real.", "There are imaginary modes at 1 of the 8 wavevectors that were calculated. The lowest calculated mode is 14i cm⁻¹ at q = (0, 1/4, 0). It has 55% of its kinetic energy on Cu and 40% on O. O moves furthest. So the crystal would probably distort at 0 K, unless zero-point motion prevents it. Heat can make such a structure stable, which harmonic phonons can't show. The interpolation between the waves goes down to 80i cm⁻¹, which may be its own error.", "The remaining notes are on the crystal's structure and ground state.", "An estimate puts this formula's other structure higher. It rests on a stored DFT result in our DFT code's r²SCAN, shifted by a fit to the scale of our DFT code's r²SCAN+rVV10. Only the shift depends on a structure that a learned potential relaxed."]}, "run_times": {"this_property": ["Our DFT code, r²SCAN+rVV10 single point, 84 runs (spin-polarised): from 24 s (40 atoms, 64 k-points) to 1.7 min (80 atoms, 32 k-points) on 16 vCPUs (AMD EPYC), summing to 95 min.", "Our DFT code, PBEsol+U single point, 2 runs (40 atoms, 36 k-points, spin-polarised): 23 to 25 s each on 4 vCPUs (AMD EPYC).", "Our DFT code, PBEsol+U search for the lowest filling of the orbitals (40 atoms, 8 k-points, spin-polarised, light settings): 59 s on 4 vCPUs (AMD EPYC).", "Our DFT code, PBEsol+U relaxation, 2 runs (40 atoms, spin-polarised): 24 s (96 k-points, 2 steps) and 31 s (36 k-points, 10 steps) on 16 vCPUs (AMD EPYC).", "Our DFT code, PBEsol+U single point with band energies, 2 runs (40 atoms, 96 k-points, spin-polarised): 21 s (bands at 4 k-points) and 34 s (bands at 32 k-points) on 16 vCPUs (AMD EPYC).", "Our DFT code, PBEsol+U DFPT permittivity and Born charges with their ground state (40 atoms, 36 k-points, 144-point k-mesh for the field's response in a reduced basis, spin-polarised): 9.8 min on 16 vCPUs (AMD EPYC).", "phonopy, phonon spectrum and thermal properties from given force constants (20 atoms): 12 s on 4 vCPUs (Intel Xeon).", "phonopy, phonon density of states from given force constants (20 atoms): 2 s on 4 vCPUs (Intel Xeon).", "Together these used 29 vCPU-hours."]}}